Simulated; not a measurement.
{"formula": "Ba5Nb4O15", "space_group": "P-3m1", "property": "relaxed structure and ground state", "method": {"name": "AM05", "program": "VASP 6.6.1", "in_general": "The crystal is relaxed with density functional theory in VASP, a plane-wave PAW code, using AM05, a GGA functional, with spin. DFT starts from a learned potential's guess (PET-MAD or PET-OMat) where that lies near the starting structure, and from the starting structure too where the guess goes far. A few collinear magnetic orders are tried wherever a moment survives, and the relaxation keeps the starting symmetry unless such an order lowers it. All this is at 0 K, for perfectly ordered crystals, without zero-point energy, spin–orbit coupling, a Hubbard U or long-range dispersion forces. VASP gives the energies, forces and stresses, and our own optimiser moves the atoms and the cell, with the stress corrected for the finite cutoff."}, "structure": {"cell": {"a": 5.778, "c": 11.775}, "sites": [["Ba", "1a", 0, 0, 0], ["Ba", "2d", "1/3", "2/3", 0.2089], ["Ba", "2d", "1/3", "2/3", 0.57], ["Nb", "2c", 0, 0, 0.3164], ["Nb", "2d", "1/3", "2/3", 0.8951], ["O", "3e", 0.5, 0, 0], ["O", "6i", 0.1641, 0.8359, 0.3872], ["O", "6i", 0.1689, 0.8311, 0.8082]], "relaxed_in": "AM05", "starting_structure": "a measured one from the Crystallography Open Database", "before_relaxation": {"space_group": "P-3m1", "cell": {"a": 5.795, "c": 11.788}, "sites": [["Ba", "1a", 0, 0, 0], ["Ba", "2d", "1/3", "2/3", 0.2086], ["Ba", "2d", "1/3", "2/3", 0.5728], ["Nb", "2c", 0, 0, 0.3187], ["Nb", "2d", "1/3", "2/3", 0.8959], ["O", "3e", 0.5, 0, 0], ["O", "6i", 0.163, 0.837, 0.3858], ["O", "6i", 0.1707, 0.8293, 0.8065]]}}, "values": {"volume_Å3_per_atom": 14.19, "density_g_per_cm3": 6.33, "band_gap_eV": 2.78, "least_direct_gap_eV": 2.8, "magnetic_order": "none"}, "measured": ["Measured at 298 K: a = 5.795 Å and c = 11.788 Å (Hojamberdiev et al., Dalton Transactions, 2016; COD 7039788). The relaxed volume is 0.7% smaller. In the measured cell, the relaxed fractional coordinates put every atom within 0.04 Å of its measured place."], "notes_on_the_results": {"notes": ["Relaxed Ba₅Nb₄O₁₅: space group P-3m1, 24 atoms in the primitive cell, 14.19 Å³ per atom, 6.33 g/cm³", "Neighbours: Ba1 and Ba2 have 12 O at 2.70 to 2.97 Å [BaO₁₂ cuboctahedron]. Ba3 has 12 O (3 at 2.74, 6 at 2.93 and 3 at 3.25 Å) [BaO₁₂ anticuboctahedron]. Nb1 has 6 O (3 at 1.84 and 3 at 2.24 Å) [NbO₆ octahedron, uneven bonds, angles 82 to 101°]. Nb2 has 6 O (3 at 1.94 and 3 at 2.08 Å) [NbO₆ octahedron, angles 88 to 95°]. O1 has 2 Nb at 2.08 Å (180° apart) and 4 Ba (2 at 2.89 and 2 at 2.97 Å). O2 has 1 Nb at 1.84 Å and 4 Ba (1 at 2.70, 1 at 2.74 and 2 at 2.93 Å). O3 has 2 Nb at 1.94 and 2.24 Å (171° apart) and 4 Ba (1 at 2.82, 2 at 2.90 and 1 at 3.25 Å). The shortest Ba–Nb distance is 3.55 Å and Ba–Ba 3.72 Å.", "Elemental O couldn't be calculated in AM05, so there is no formation energy.", "Magnetism: no moments survive from a start with parallel spins.", "Band gap (AM05): 2.78 eV, indirect, from A to Γ. At their nearest, the two edges' k-points lie 0.27 Å⁻¹ apart. The least direct gap is 2.80 eV, at Γ."]}, "run_times": {"this_calculation": ["VASP, AM05 single point, 2 runs (24 atoms): 3.9 min (75 k-points) and 6.2 min (36 k-points, spin-polarised, light settings) on 32 vCPUs (AMD EPYC).", "The learned potential PET-OMat, finite-difference Hessian to precondition DFT's relaxation (24 atoms): 14 s on 4 vCPUs (AMD EPYC).", "VASP, AM05 relaxation (24 atoms, 36 k-points, 3 steps): 4.7 min on 32 vCPUs (AMD EPYC).", "VASP, AM05 single point with band energies (24 atoms, 36 k-points, bands at 71 k-points): 5.7 min on 32 vCPUs (AMD EPYC).", "Together these used 11 vCPU-hours."]}}